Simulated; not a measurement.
{"step": "N2O* → N2* + O*", "covered_by": "O*, 10 in the cell, or 9.7 a nm²", "face": "Ir(111)", "about": "Part of a network of reactions for the thermal atomic layer deposition of Ir on itself. The slab was cut from the crystal at rev-vdW-DF2's lattice (a = 3.859 Å), and is 11.1 Å thick, with its lowest 67% of atoms held. In rev-vdW-DF2's tests of this slab with Cl, CO and an adatom, a finer k-mesh than the energies' moved an energy of adsorption by up to 0.02 eV (1.0%), a wider cell (where the site was the same) by 0.05 eV (2.3%), and more held layers by 0.06 eV (2.9%), where the percentages are of those energies' mean size.", "method": "Plane-wave PAW DFT in our DFT code. rev-vdW-DF2 made the structures and vibrations, from starts that learned potentials proposed, and r²SCAN+rVV10, optB88-vdW and RPBE are single points on those structures. optB88-vdW is close kin to rev-vdW-DF2, so their agreement shows little. RPBE has no dispersion, so it binds large fragments too weakly, to the slab and to each other. A star marks what is adsorbed. Energies are electronic, with no zero-point energy unless they say so. PET-MAD ran with D3 dispersion. The slab is Ir96, with its lowest 64 atoms held, in a cell of 1.03 nm² by 27.5 Å, with a dipole correction. Its k-mesh is 2×2 shifted for structures and 3×3 shifted for energies, which are extrapolated from a Gaussian smearing of 0.2 eV. Each energy had a search for lower electronic states. rev-vdW-DF2's also tested for a magnet, and the other methods have spin only where it found one. In a bond or a structure the slab's atoms are marked (s) and the layer's (l), and z is from the slab's highest atom under the layer alone. Atoms count as bonded within 1.22 times the sum of their covalent radii plus 0.1 Å, and hollows of different stacking aren't told apart. Wavenumbers are with the slab held still, so by the reduced mass the stretch of a bond to one of its atoms is too low, by up to about half where that atom is much the lighter. The layer is held still too, so the stretch of a heavy atom's bond to one of its light atoms can be several times too low. The layer's copies are spectators, and whatever the equation names is added to them. Every structure has that same count, which stay whole on the slab but are arranged anew, and its energy is taken against the layer alone, as its own search arranged it, which needn't be the lowest way. What is added can squeeze the spectators into the rest of a small cell, which can cost more than on a wide face at this coverage. Only a metal atom that is added, bare or in a complex, may bond to spectators, and not if one of its ligands is their like. Any other bond to one counts as another species, and so as another step. Whether such a layer would form, or last at a process's temperature, isn't tested here. Each reactant and product is at its lowest found, in a cell of its own with the whole layer. But N2O* was sought by landing the free molecule, so a lower form may lie behind a barrier. A path may pass through such a form, and the values still count from the given one.", "the_layer_alone_in_rev-vdW-DF2": {"copies_by_their_bonds": {"O to 3 Ir": 10}}, "search": "The learned potential PET-MAD began 18 scans and 40 guesses with the bonds half made, tried tops in 64 further arrangements of the spectators, and refined the lowest. DFT tried 3 of its lowest paths, and a lower one may exist. Moves between sites, of the spectators too, are taken to be faster than the step.", "known_errors": ["Against 15 barriers of small molecules on Ru, Rh, Ir and NiAl, derived from measurements (three are those of functionals that match molecular beams, one of them RPBE), the mean absolute error was 0.41 eV (46% of the mean size) in rev-vdW-DF2, 0.50 (55%) in r²SCAN+rVV10, 0.35 (39%) in optB88-vdW and 0.16 (18%) in RPBE. On average rev-vdW-DF2 put the 7 from the gas 0.56 eV (77%) too low, the 5 splittings on the surface 0.29 eV (31%) too low and the 3 recombinations 0.28 eV (22%) too high. In rev-vdW-DF2, 29 differences between them of over 0.2 eV (0.87 on average) were 58% off, and 86% had the right sign. So rev-vdW-DF2 missed our pass mark (0.2 eV and 25%, with differences under 50% off and 85% right in sign). RPBE met it. Trends between faces are barely tested. No measured case had a halogen, a precursor or a large ligand, or was on Mo or a silicide.", "That check is of clean faces. Among spectators only two values were checked, water's binding among O on Ru and CO's barrier to burning among O on Rh (with 0.44 of a layer, against the measured 0.5), and the mean absolute error was 0.18 eV (20% of the mean size) in rev-vdW-DF2, 0.33 (37%) in r²SCAN+rVV10, 0.18 (21%) in optB88-vdW and 0.27 (30%) in RPBE. These are too few for a pass.", "A lower arrangement may exist. A fragment that is no step's reactant has seldom had such a start.", "Of 161 random states and tops on covered faces, a search twice as long from another seed found one lower by over 0.1 eV for 29 (18%), by 1.12 eV at most, and only a higher one for 25. It found one for 1 of the 2 that had none.", "In 14 random cases with no spin in the narrower cells, VASP's r²SCAN+rVV10 gave the saddles' heights over their two ends within 0.008 eV of this program's on average (1.0% of their mean size), and 0.04 eV at worst."], "outcome": "The top is a saddle that was converged on DFT's forces, with a negative curvature along its mode. DFT relaxations from its two sides gave the structures before and after it. Those could stop at 0.05 eV/Å, so either may be a shelf and no true minimum.", "top_above_the_reactants_eV": {"covered": {"rev-vdW-DF2": 0.75, "r²SCAN+rVV10": 0.65, "optB88-vdW": 0.81, "RPBE": 1.38, "range": "0.73 eV, 81% of their mean size (0.16 eV without RPBE)"}, "clean": {"rev-vdW-DF2": 0.03, "r²SCAN+rVV10": 0.05, "optB88-vdW": 0.02, "RPBE": 0.04}}, "top_above_the_free_molecule_eV": {"covered": {"rev-vdW-DF2": 0.53, "r²SCAN+rVV10": 0.35, "optB88-vdW": 0.51, "RPBE": 1.49, "range": "1.14 eV, 158% of their mean size (0.18 eV without RPBE)", "signs": "agree"}, "clean": {"rev-vdW-DF2": -0.53, "r²SCAN+rVV10": -0.7, "optB88-vdW": -0.57, "RPBE": 0.29}}, "top_above_the_products_eV": {"covered": {"rev-vdW-DF2": 1.76, "r²SCAN+rVV10": 1.9, "optB88-vdW": 1.85, "RPBE": 2.06, "range": "0.30 eV, 16% of their mean size (0.14 eV without RPBE)"}, "clean": {"rev-vdW-DF2": 2.36, "r²SCAN+rVV10": 2.55, "optB88-vdW": 2.38, "RPBE": 2.38}}, "reaction_energy_eV": {"covered": {"rev-vdW-DF2": -1.01, "r²SCAN+rVV10": -1.25, "optB88-vdW": -1.04, "RPBE": -0.69, "range": "0.56 eV, 56% of their mean size (0.24 eV without RPBE)", "signs": "agree"}, "clean": {"rev-vdW-DF2": -2.32, "r²SCAN+rVV10": -2.5, "optB88-vdW": -2.36, "RPBE": -2.34}}, "rise_of_the_top_from_the_clean_face_eV": {"rev-vdW-DF2": 1.05, "r²SCAN+rVV10": 1.05, "optB88-vdW": 1.08, "RPBE": 1.2, "range": "0.15 eV, 14% of their mean size (0.03 eV without RPBE)", "signs": "agree"}, "entrance": "PET-MAD pressed the molecule through the layer onto the slab and lifted it off in several ways, and DFT relaxed only the highest point of the lowest one or two, with the height of its centre held and springs that keep its bonds from stretching far, which can raise it. A point whose layer then moved by over 0.8 Å is passed over, so the easiest way in may be lower. It lay 3.2 Å from the slab, and at 0.28 eV against the free molecule in rev-vdW-DF2. It was still 1.8 Å above the layer there, so that energy probably comes from bending the molecule or rearranging the layer, which weren't told apart. It may be a real cost of getting ready to bind, or may be the search's.", "rates": {"about": "By transition-state theory, at kT/h over the highest in free energy of the top and the two sides, with no tunnelling, diffusion or count of equivalent paths. Where two fragments meet, a constant is per site, and is to be multiplied by both coverages. The adsorbate's atoms vibrate harmonically on a rigid slab, with imaginary modes and those under 50 cm⁻¹ raised to that, which understates the entropy of what is loosely bound. They leave out the layer's own vibrations and the entropy of its arrangements.", "°C": [200, 300, 400], "forward": {"rev-vdW-DF2_zero_point_change_to_the_top_eV": -0.06, "rev-vdW-DF2_prefactor_over_the_top_at_300_°C_per_s": "3.4e+10", "log10_rate_constant_per_s": {"rev-vdW-DF2": [3.3, 4.5, 5.4], "r²SCAN+rVV10": [4.2, 5.3, 6.1], "optB88-vdW": [2.6, 4.0, 5.0], "RPBE": [-3.5, -1.0, 0.7], "range": [7.7, 6.3, 5.4], "range_without_RPBE": [1.6, 1.3, 1.1]}}, "backward": {"rev-vdW-DF2_zero_point_change_to_the_top_eV": 0.0, "rev-vdW-DF2_prefactor_over_the_top_at_300_°C_per_s": "1.8e+10", "log10_rate_constant_per_s": {"rev-vdW-DF2": [-8.4, -5.2, -3.0], "r²SCAN+rVV10": [-9.9, -6.5, -4.0], "optB88-vdW": [-9.4, -6.0, -3.6], "RPBE": [-11.7, -7.9, -5.2], "range": [3.3, 2.7, 2.2], "range_without_RPBE": [1.5, 1.3, 1.0]}}, "from_the_gas": {"about": "Of an ideal gas that is trapped at every collision, and then either leaves or takes this step, on 15 sites a nm². It assumes a free way to where the path begins, which may be a ready hole in the layer, so the real chance may be orders of magnitude lower.", "collisions_per_site_and_s_at_10_Pa": [12000.0, 11000.0, 10000.0], "log10_chance_per_collision_if_the_way_in_is_free": {"rev-vdW-DF2": [-9.0, -8.0, -7.2], "r²SCAN+rVV10": [-7.1, -6.4, -5.9], "optB88-vdW": [-8.8, -7.8, -7.1], "RPBE": [-19.3, -16.5, -14.5], "range": [12.2, 10.1, 8.6], "range_without_RPBE": [1.9, 1.6, 1.3]}}}, "in_rev-vdW-DF2": {"apart": {"N2O*": "it lies clear of the slab", "N2*": "it lies clear of the slab", "O*": "O to 3 Ir"}, "along_the_path": {"before": {"eV_against_the_top_on_the_structures_mesh": -0.11, "parting_N2–O3_Å": 1.32, "bonded": "N to 1 Ir; O to 1 Ir"}, "top": {"eV_against_the_top_on_the_structures_mesh": 0.0, "parting_N2–O3_Å": 1.56, "bonded": "N to 1 Ir; O to 1 Ir"}, "after": {"eV_against_the_top_on_the_structures_mesh": -1.05, "parting_N2–O3_Å": 3.17, "bonded": "N to 1 Ir; O to 1 Ir"}}, "at_the_top": {"bonds_to_the_slab_Å": {"N1–Ir(s)": [2.02], "O3–Ir(s)": [1.96]}, "own_bonds_Å": {"N1–N2": 1.18, "N2–O3": 1.56}, "bader_charge_e": -0.65, "bader_charges_e": {"N1": -0.26, "N2": 0.14, "O3": -0.53}, "work_function_eV": {"the_layer_alone": 6.36, "with_it": 6.68}, "wavenumbers_cm-1": "494i 118 151 184 364 379 494 616 1686", "to_the_nearest_spectators_Å": ["O3–O(l) 3.17", "N1–O(l) 3.20", "O3–O(l) 3.21"], "structure_Å": "N1 0.00 0.00 1.94; N2 -0.49 -0.84 2.60; O3 -1.18 -2.04 1.89; Ir(s) 0.13 0.23 -0.07; Ir(s) -1.21 -2.06 -0.07; O(l) -3.89 -0.51 1.23; O(l) -2.55 1.80 1.24; O(l) -1.22 -5.18 1.25"}}, "notes": ["N2O* is bound differently on the clean face (N to 1 Ir; O to 1 Ir), so the two faces' values are of unlike states.", "N2* is bound differently on the clean face (N to 1 Ir), so the two faces' values are of unlike states.", "In RPBE the reactant lies above the free molecule at this structure, so barriers and rates from that state mean little there."], "run_times": ["a search for a fragment's layers with the learned potential PET-MAD (114 atoms): 1,346 s on 16 vCPUs (AMD EPYC).", "anneals by molecular dynamics, and relaxations with a learned potential, and not DFT (106 atoms): 139 s on one shared H100.", "relaxations with a learned potential, and not DFT (106 atoms): 1 s on one shared H100.", "rev-vdW-DF2 relaxation of a slab in our DFT code, 5 runs (106 atoms): 68 to 131 s each on 16 vCPUs (AMD EPYC, Intel Xeon).", "rev-vdW-DF2 single point on a slab in our DFT code, with a search for lower electronic states, 3 runs (106 to 109 atoms): 48 to 621 s each on 16 vCPUs (AMD EPYC).", "a search for a fragment's poses with the learned potential PET-MAD (99 atoms): 608 s on 16 vCPUs (AMD EPYC).", "a search for a step's saddles with the learned potential PET-MAD, 2 runs (99 to 109 atoms): 1,178 to 1,892 s each on 16 vCPUs (AMD EPYC).", "a search for a fragment's poses among spectators with the learned potential PET-MAD (109 atoms): 723 s on 16 vCPUs (AMD EPYC).", "rev-vdW-DF2 search for a saddle and its ends in our DFT code, with the learned potential PET-MAD choosing the steps (109 atoms): 1,420 s on 16 vCPUs (AMD EPYC).", "r²SCAN+rVV10 single point on a slab in our DFT code, with a search for lower electronic states, 2 runs (106 to 109 atoms): 225 to 346 s each on 16 vCPUs (AMD EPYC, Intel Xeon).", "optB88-vdW single point on a slab in our DFT code, with a search for lower electronic states, 2 runs (106 to 109 atoms): 71 to 100 s each on 16 vCPUs (AMD EPYC).", "RPBE single point on a slab in our DFT code, with a search for lower electronic states, 2 runs (106 to 109 atoms): 48 to 60 s each on 16 vCPUs (AMD EPYC).", "rev-vdW-DF2 force constants of an adsorbate by finite differences in our DFT code (109 atoms): 1,130 s on 16 vCPUs (AMD EPYC)."]}